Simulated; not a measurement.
{"formula": "TaPd6Ag", "space_group": "P4/mmm", "property": "relaxed structure and formation energy", "method": {"name": "r²SCAN", "program": "dft", "known_error": "On alloys and other crystals with few anions or none in our tests, it missed measured formation enthalpies by 0.05 eV per atom and volumes by 1.5% on average. Its competing phases and elements may have used any of our builds. Put on one zero, their energies agreed within 0.13 meV per atom in nine of ten, but about one magnetic run in fifty ended in another state."}, "notes": ["A learned potential took the relaxation's first steps, and DFT finished it. No distortion of lower symmetry was looked for, except any that an order of spins or orbitals brings, so the crystal may be unstable against one.", "The values with spin–orbit coupling rest on a further run, with no atom moved. All the others leave it out.", "The hull is built from a list of measured and predicted phases of these elements, in the same method. Most of those were relaxed by a learned potential and then loosely by DFT, which in a few left the potential's cell as it was.", "In our tests the cohesive energies of 22 transition metals missed by 0.4 eV per atom on average, and a compound carries its elements' errors in proportion.", "The states at the Fermi level are averaged over about 0.1 eV.", "A label such as Pd1 counts that element's sites, in the structure's order.", "The formation energy is relative to bcc Ta, fcc Pd (ferromagnetic in r²SCAN, unlike the real metal; the moments lower that metal by about 10 meV per Pd atom) and fcc Ag.", "Our list of phases has no other structure of this formula, so none was compared."], "values": {"formation_energy_eV_per_atom": -0.334, "energy_above_hull_meV_per_atom": 0, "cohesive_energy_eV_per_atom": 4.76, "band_gap_eV": 0.0, "states_at_fermi_level_per_eV_per_atom": 0.58, "unenhanced_sommerfeld_coefficient_mJ_per_K2_per_mol_of_atoms": 1.38, "density_g_per_cm3": 12.54, "volume_Å3_per_atom": 15.35, "magnetic_order": "none", "formation_energy_with_spin_orbit_eV_per_atom": -0.333, "band_gap_with_spin_orbit_eV": 0.0, "states_at_fermi_level_with_spin_orbit_per_eV_per_atom": 0.59, "dimensions_of_bonding": 3, "is_polar": false, "nearest_neighbours_Å": {"Pd–Pd": 2.73, "Ta–Pd": 2.73, "Pd–Ag": 2.79}, "neighbours": {"Ta": "12 Pd (8 at 2.73 and 4 at 2.79 Å) [cuboctahedron]", "Pd1": "8 Pd at 2.73 Å and 4 Ta at 2.79 Å [cuboctahedron]", "Pd2": "4 Ag at 2.79 Å and 8 Pd at 2.85 Å [cuboctahedron]", "Pd3": "2 Ta at 2.73 Å, 8 Pd (2 at 2.73, 4 at 2.79 and 2 at 2.85 Å) and 2 Ag at 2.85 Å [cuboctahedron]", "Ag": "12 Pd (4 at 2.79 and 8 at 2.85 Å) [cuboctahedron]"}, "shortest_distances_of_other_pairs_Å": {"Ta–Ag": 3.94, "Ta–Ta": 3.95, "Ag–Ag": 3.95}, "lowest_mixture_of_other_formulas": [{"formula": "TaPd5Ag2", "space_group": "I4/mmm", "share_of_atoms": 0.5, "formation_energy_eV_per_atom": -0.309, "structure_is_by_analogy": true}, {"formula": "TaPd8", "space_group": "I4/mmm", "share_of_atoms": 0.375, "formation_energy_eV_per_atom": -0.328, "structure_is_from": "OQMD"}, {"formula": "TaPd5", "space_group": "Cmmm", "share_of_atoms": 0.125, "formation_energy_eV_per_atom": -0.4, "structure_is_from": "Alexandria"}], "energy_above_that_mixture_meV_per_atom": -7}, "structure": {"cell": {"a": 3.948, "c": 7.88}, "sites": [["Ta", "1a", 0, 0, 0], ["Pd", "1c", 0.5, 0.5, 0], ["Pd", "1d", 0.5, 0.5, 0.5], ["Pd", "4i", 0, 0.5, 0.2389], ["Ag", "1b", 0, 0, 0.5]], "relaxed_in": "r²SCAN", "before_relaxation": {"source": "a calculated one from the Alexandria database", "space_group": "P4/mmm", "cell": {"a": 3.988, "c": 7.943}, "sites": [["Ta", "1a", 0, 0, 0], ["Pd", "1c", 0.5, 0.5, 0], ["Pd", "1d", 0.5, 0.5, 0.5], ["Pd", "4i", 0, 0.5, 0.2392], ["Ag", "1b", 0, 0, 0.5]]}}, "notes_on_the_results": {"notes": ["The relaxed crystal is itself among the listed phases, one from Alexandria.", "No lower state came from starting with parallel or opposed spins."]}, "run_times": {"relaxation_and_ground_state": ["The learned potential PET-MAD, first guess at the structure, which DFT may not use (8 atoms): 14 s on 4 vCPUs (AMD EPYC).", "r²SCAN single point, 11 runs: from 7 s (8 atoms, 294 k-points, light settings) to 31 s (16 atoms, 196 k-points, spin-polarised, light settings) on 4 vCPUs (AMD EPYC), summing to 2.5 min.", "r²SCAN single point (16 atoms, 150 k-points, spin-polarised, light settings): 15 s on 16 vCPUs (AMD EPYC).", "r²SCAN relaxation (8 atoms, 294 k-points, 6 steps): 16 s on 4 vCPUs (AMD EPYC).", "r²SCAN relaxation (8 atoms, 810 k-points, 5 steps): 10 s on 16 vCPUs (AMD EPYC).", "r²SCAN single point with band energies (8 atoms, 384 k-points, bands at 186 k-points): 15 s on 4 vCPUs (AMD EPYC).", "r²SCAN single point with density of states (8 atoms, 144 k-points, 1,152-point k-mesh for the density of states): 13 s on 4 vCPUs (AMD EPYC).", "r²SCAN+SOC single point with density of states (8 atoms, 144 k-points, 1,152-point k-mesh for the density of states): 16 s on 16 vCPUs (AMD EPYC).", "Together these used 25 vCPU-minutes."]}}